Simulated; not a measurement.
{"property": "formation energy and charge levels of a defect in a 2D semiconductor or insulator", "host": "monolayer MoS₂ (2H)", "formula": "MoS2", "defect": "Co on a site of Mo beside an adatom of H", "symbol": "Co_Mo–H_ad", "series": ["Atoms on a site of Mo, beside an adatom of H, in monolayer MoS₂, with what is put in changing", "Monolayers with Co on the site of a cation beside H as an adatom, with the host changing"], "method": "Plane-wave PAW DFT in our DFT code, on a free-standing monolayer that repeats only in its plane, with no symmetry and no vibrations. r²SCAN+rVV10 made 154 rough relaxations in a cell of 48 sites at one k-point, from different sites, remade bonds, random moves and net spins, and from the lowest neutral shapes among 120 relaxations in the learned potential PET-MAD and in another. r²SCAN+rVV10 relaxed the lowest few at each charge in the main cell of 108 sites at Γ, and HSE06, which has no dispersion here, relaxed the lowest few of those, and each charge's shape at the next. r²SCAN+rVV10 also tried HSE06's lowest. rev-vdW-DF2 relaxed only r²SCAN+rVV10's lowest, or failing that HSE06's. Each of these three functionals has its own lattice, which is held. Forces were brought under 0.025 eV/Å. The charges from −2 to +2 were tried. The screened hybrid is a single point on HSE06's structure. It is r²SCAN with a share of exact exchange that follows the sheet's calculated screening, from 6% at short range to 100% at long range. Spin–orbit coupling is only in the values that name it, which are single points with any moment along the normal. Each listed charge's lowest state in the main cell was tested by our DFT code's search for lower electronic states. A charged cell is corrected to a lone defect by our own form of the dielectric-slab correction (after Komsa and others, Phys. Rev. X 4, 031044), with r²SCAN+rVV10's static polarisabilities and the far atoms' potentials.", "lab_check_and_known_error": "This kind missed its lab check for levels, sites and ionisation energies, and passed it for the type of doping. The levels were measured by tunnelling in Mo and W dichalcogenides on substrates, while these sheets are free, and are themselves uncertain by 0.1 to 0.35 eV. With spin–orbit shifts added, HSE06's one-electron levels missed 21 measured depths by 0.30 eV on average (14% of the gap, against a mark of 10%), mostly by being shallower, and ordered 87% of clearly different pairs rightly. Its charge transition levels missed 12 by 0.29 eV (15%), the screened hybrid's by 0.27 (14%), and both ordered only 55% rightly. HSE06 had the measured type of doping in 24 of 26 cases, and the site, shape or spin in 10 of 14, some of them measured on thicker crystals, and two hosts' ionisation energies missed by 3% on average. Before doubtful measurements were set aside those were 25 of 29, 10 of 15 and, for three hosts, 6%. No formation energy was checked against a measurement. In r²SCAN+rVV10, and mostly in Mo and W dichalcogenides, a cell about twice as large moved formation energies and levels by 0.02 eV on average (under 1% of the mean energy or gap), though a shallow carrier's can move by 0.2. In that functional VASP repeated 49 formation energies to 0.02 eV on average (0.7% of their mean size), and 99 levels to under 0.01 eV (0.3% of the gap). In 59 cases from across this kind, a search with three times the starts found an HSE06 state that was over 0.1 eV lower (4% of a typical gap) at 10 of 195 charges, by up to 0.85 eV, though at none in a Mo or W dichalcogenide.", "definitions": "A defect counts as named while its guests stay near their sites and no other atom leaves its own by most of a bond. Other defects of the same atoms, such as swaps, weren't searched in full. Charge transition levels are thermodynamic, between the lowest shapes and spins found at each charge, and include the weakly screened energy of charging a sheet in vacuum. Of the band gaps, only the screened hybrid's and G₀W₀'s have that energy too, so a level just beyond another method's edge (a negative depth) can be inside a free sheet's gap. The screened hybrid's depths can be a few tenths of an eV too large, as its gap is mostly wider than G₀W₀'s and lacks spin–orbit coupling. A substrate or a dielectric would narrow the gap, and make donors and acceptors shallower. A carrier spreads over the cell if its mean weight on the outer half of the atoms is over 60% of that on all. A charge that is only such a carrier isn't counted, and a method that doesn't hold a charge has no value for its levels. A defect that is positive at mid-gap acts as a donor, and one that is negative as an acceptor, while a neutral one may still be a deep trap. There two charges are given where a level lies within 0.1 eV, and a neutral defect's spread carrier counts as given up. The screening length is 2π times the in-plane polarisability. One-electron levels are Kohn–Sham eigenvalues above that method's valence band, aligned by the far atoms with no charge correction. They're among the ten bands on either side of the last filled one, less those that spread over the cell. Without spin or spin–orbit coupling each holds two electrons. HSE06's solid reservoirs have r²SCAN+rVV10's cells, which are scaled to its own minimum unless they hold layers, chains or molecules. In a limit that is rich in one of the host's elements, the monolayer sets the other's, and no further compound is considered. A method in which the monolayer is unstable against its elements has no such limits. Heights count from the bent sheet, and nearest atoms are in Å from the defect's middle, with z along the normal. Moments are Hirshfeld's. A small v is a vacancy.", "notes": ["The functionals differ over magnetic metals, and HSE06 suits them least, so formation energies from metallic Co are less sure, though the levels don't rest on that. In HSE06, r²SCAN+rVV10 and rev-vdW-DF2 that metal has 2.0, 1.7 and 1.6 μB, and a cohesion of 3.2, 4.9 and 5.2 eV an atom.", "Co_Mo–H_ad(+1) ended with other moments in the screened hybrid than it started with.", "Co_Mo–H_ad(0) is counted, in r²SCAN+rVV10 and the runs that start from it, with a net spin of 2 μB.", "Co_Mo–H_ad(0) has another spin within 0.05 eV in HSE06, so its spin is undecided.", "Co_Mo–H_ad(0) has opposed moments in HSE06, which favours them, so it may be a broken-symmetry stand-in for the true spin state. Its largest moment is 0.5 μB there, and 0.6 in r²SCAN+rVV10."], "host_values": {"lattice_constants_Å": {"HSE06": [3.15], "r²SCAN+rVV10": [3.172], "rev-vdW-DF2": [3.17]}, "bonds_in_HSE06_Å": {"Mo–S": [2.39]}, "band_gap_eV": {"HSE06": 2.22, "screened hybrid": 2.75, "r²SCAN+rVV10": 1.77, "rev-vdW-DF2": 1.73, "r²SCAN+rVV10 with spin–orbit coupling": 1.73, "G₀W₀ from r²SCAN, on HSE06's structure": 2.49}, "valence_band_from_the_vacuum_eV": {"HSE06": -6.38, "screened hybrid": -6.66, "r²SCAN+rVV10": -6.16, "rev-vdW-DF2": -6.16, "r²SCAN+rVV10 with spin–orbit coupling": -6.12}, "static_screening_length_in_r²SCAN+rVV10_Å": 42.2, "formation_energy_eV_per_formula_unit": {"HSE06": -2.92, "r²SCAN+rVV10": -2.78, "rev-vdW-DF2": -2.68}}, "formation_energy_when_neutral_eV": {"caution": "Some of these results are doubtful; see the notes after them.", "from hcp Co, H₂ gas and bcc Mo": {"HSE06": 4.04, "r²SCAN+rVV10": 3.65, "rev-vdW-DF2": 3.54}, "on the two limits": "They are lower bounds, since a guest's own compounds with the host's elements may form first, which can raise them by several eV.", "Mo-rich, with Co from hcp Co and H from H₂ gas": {"HSE06": 4.04, "r²SCAN+rVV10": 3.65, "rev-vdW-DF2": 3.54}, "S-rich, with Co from hcp Co and H from H₂ gas": {"HSE06": 1.12, "r²SCAN+rVV10": 0.87, "rev-vdW-DF2": 0.86}, "notes_on_the_results": {"caution": ["At the charge 0, r²SCAN+rVV10 has another shape or spin than HSE06, and rev-vdW-DF2 starts from that."]}}, "energy_to_part_it_into_its_two_neutral_defects_eV": {"HSE06": 2.03, "r²SCAN+rVV10": 2.13, "rev-vdW-DF2": 2.13}, "charge_with_the_Fermi_level_at_mid_gap": {"HSE06": "0", "screened hybrid": "0", "r²SCAN+rVV10": "0", "rev-vdW-DF2": "0"}, "charges_stable_within_the_gap": {"HSE06": [1, 0, -1], "screened hybrid": [1, 0, -1]}, "charge_transition_levels": [{"transition": "(+2/+1)", "from_the_vacuum_eV": {"HSE06": -6.92, "screened hybrid": -6.82, "r²SCAN+rVV10": -6.81, "rev-vdW-DF2": -6.74, "r²SCAN+rVV10 with spin–orbit coupling": -6.81}, "above_the_valence_band_eV": {"HSE06": -0.54, "screened hybrid": -0.16, "r²SCAN+rVV10": -0.65, "rev-vdW-DF2": -0.58, "r²SCAN+rVV10 with spin–orbit coupling": -0.68}, "below_the_conduction_band_eV": {"HSE06": 2.77, "screened hybrid": 2.92, "r²SCAN+rVV10": 2.42, "rev-vdW-DF2": 2.31, "r²SCAN+rVV10 with spin–orbit coupling": 2.41}}, {"transition": "(+1/0)", "caution": "Some of these results are doubtful; see the notes after them.", "from_the_vacuum_eV": {"HSE06": -5.9, "screened hybrid": -5.85, "r²SCAN+rVV10": -5.85, "rev-vdW-DF2": -5.79, "r²SCAN+rVV10 with spin–orbit coupling": -5.85}, "above_the_valence_band_eV": {"HSE06": 0.47, "screened hybrid": 0.8, "r²SCAN+rVV10": 0.31, "rev-vdW-DF2": 0.37, "r²SCAN+rVV10 with spin–orbit coupling": 0.28}, "below_the_conduction_band_eV": {"HSE06": 1.75, "screened hybrid": 1.95, "r²SCAN+rVV10": 1.46, "rev-vdW-DF2": 1.36, "r²SCAN+rVV10 with spin–orbit coupling": 1.45}, "notes_on_the_results": {"caution": ["At the charge 0, r²SCAN+rVV10 has another shape or spin than HSE06, and rev-vdW-DF2 starts from that."]}}, {"transition": "(0/-1)", "caution": "Some of these results are doubtful; see the notes after them.", "from_the_vacuum_eV": {"HSE06": -4.86, "screened hybrid": -4.84, "r²SCAN+rVV10": -4.82, "rev-vdW-DF2": -4.88, "r²SCAN+rVV10 with spin–orbit coupling": -4.82}, "above_the_valence_band_eV": {"HSE06": 1.51, "screened hybrid": 1.82, "r²SCAN+rVV10": 1.34, "rev-vdW-DF2": 1.28, "r²SCAN+rVV10 with spin–orbit coupling": 1.3}, "below_the_conduction_band_eV": {"HSE06": 0.71, "screened hybrid": 0.93, "r²SCAN+rVV10": 0.43, "rev-vdW-DF2": 0.44, "r²SCAN+rVV10 with spin–orbit coupling": 0.43}, "notes_on_the_results": {"caution": ["At the charge 0, r²SCAN+rVV10 has another shape or spin than HSE06, and rev-vdW-DF2 starts from that."]}}, {"transition": "(-1/-2)", "from_the_vacuum_eV": {"HSE06": -3.93, "screened hybrid": -3.86, "r²SCAN+rVV10": -3.89, "rev-vdW-DF2": -3.92, "r²SCAN+rVV10 with spin–orbit coupling": -3.89}, "above_the_valence_band_eV": {"HSE06": 2.45, "screened hybrid": 2.8, "r²SCAN+rVV10": 2.27, "rev-vdW-DF2": 2.24, "r²SCAN+rVV10 with spin–orbit coupling": 2.23}, "below_the_conduction_band_eV": {"HSE06": -0.23, "screened hybrid": -0.05, "r²SCAN+rVV10": -0.5, "rev-vdW-DF2": -0.51, "r²SCAN+rVV10 with spin–orbit coupling": -0.5}}], "agreement_of_the_methods": "HSE06, r²SCAN+rVV10 and rev-vdW-DF2 agree on the sign of the formation energy from the elements, and span 0.50 eV, or 12% of the largest. HSE06, screened hybrid, r²SCAN+rVV10 and rev-vdW-DF2 agree on its charge at mid-gap. From the vacuum, the 4 functionals' (+2/+1) levels span 0.18 eV, or 8% of HSE06's gap. From the vacuum, the 4 functionals' (+1/0) levels span 0.11 eV, or 5% of HSE06's gap. From the vacuum, the 4 functionals' (0/-1) levels span 0.06 eV, or 3% of HSE06's gap. From the vacuum, the 4 functionals' (-1/-2) levels span 0.07 eV, or 3% of HSE06's gap.", "states": [{"charge": 2, "method": "HSE06", "net_spin_μB": 0, "structure": "One Co lies 0.23 Å along the normal and 0.31 Å sideways from a site of Mo, with 5 S at 2.19 (×2), 2.25 and 2.27 (×2) Å and 4 Mo at 2.91 (×2) and 3.14 (×2) Å. From it, that site's other neighbours are 1 S at 3.11 Å. One H lies 1.18 Å beyond the sheet's outer plane of atoms, leaning from its nearest atom, with 1 S at 1.35 Å. The Co and the H are 4.47 Å apart.", "Bader_charges_e": ["Co +0.54", "H +0.05"], "one_electron_levels_in_the_gap_eV": {"HSE06": ["0.89: empty, 53% on Mo, 36% on S, 11% on Co", "1.02: empty, 58% on Mo, 31% on S, 11% on Co", "1.67: empty, 41% on Mo, 33% on S, 26% on Co"], "r²SCAN+rVV10 with spin–orbit coupling": ["0.47 (×2): empty", "0.57 (×2): empty", "1.02 (×2): empty", "1.48 (×2): empty"]}, "charge_correction_eV": 3.05, "nearest_atoms": ["Co 1.42 0.82 -0.20", "H -1.42 -0.82 2.84", "S -0.58 -0.33 1.90", "S -0.32 -0.19 -1.20", "S 1.18 2.49 -1.59", "S 2.75 -0.23 -1.59", "S 2.66 -0.18 1.43", "S 1.18 2.39 1.43", "S -3.67 -0.26 1.65", "S -2.06 -3.05 1.65", "Mo 4.32 0.68 -0.06", "Mo 2.75 3.40 -0.06", "Mo -2.05 0.65 0.17", "Mo -0.46 -2.10 0.17", "Mo -0.39 3.38 0.01", "Mo 2.73 -2.03 0.01", "S -1.99 2.51 1.63", "S 1.18 -2.98 1.63", "S 4.34 2.50 -1.60"], "next_states_found": [{"higher_by_eV": {"HSE06": 0.19}, "net_spin_μB": 0, "structure": "One Co lies 0.23 Å along the normal and 0.32 Å sideways from a site of Mo, with 5 S at 2.19 (×2), 2.25 and 2.28 (×2) Å and 4 Mo at 2.90 (×2) and 3.15 (×2) Å. From it, that site's other neighbours are 1 S at 3.43 Å. One H lies 1.94 Å along the normal and 0.93 Å sideways from a site of Mo, with 1 S at 1.34 Å. The sheet bends by 0.1 Å across the cell. The Co and the H are 2.55 Å apart."}]}, {"charge": 1, "method": "HSE06", "net_spin_μB": 1, "structure": "One Co lies 0.20 Å along the normal and 0.42 Å sideways from a site of Mo, with 5 S at 2.18, 2.21, 2.23, 2.29 and 2.31 Å and 4 Mo at 2.82, 2.89, 3.06 and 3.33 Å. From it, that site's other neighbours are 1 S at 3.12 Å. One H lies 1.17 Å beyond the sheet's outer plane of atoms, leaning from its nearest atom, with 1 S at 1.35 Å. The Co and the H are 4.46 Å apart.", "largest_moments_μB": ["Co 1.05", "Mo 0.44", "Mo 0.31", "Mo -0.22", "Mo -0.20", "Mo -0.17", "Mo -0.12"], "Bader_charges_e": ["Co +0.64", "H +0.03"], "one_electron_levels_in_the_gap_eV": {"HSE06": ["0.16: up, filled, 61% on Mo, 34% on S", "1.23: up, empty, 59% on Mo, 35% on S, 6% on Co", "1.46: up, empty, 50% on Mo, 36% on S, 13% on Co", "2.08: up, empty, 48% on S, 26% on Co, 26% on Mo", "1.30: down, empty, 62% on Mo, 32% on S, 6% on Co", "1.64: down, empty, 41% on Mo, 33% on Co, 25% on S", "2.14: down, empty, 53% on Mo, 28% on S, 19% on Co"], "r²SCAN+rVV10 with spin–orbit coupling": ["0.22: filled", "0.76 (×2): empty", "0.86: empty", "1.21: empty", "1.32: empty", "1.71: empty"]}, "charge_correction_eV": 0.78, "nearest_atoms": ["Co 1.46 0.77 -0.19", "H -1.46 -0.77 2.81", "S -0.66 -0.28 1.84", "S -0.41 -0.13 -1.19", "S 2.73 -0.26 -1.63", "S 1.04 2.36 1.41", "S 2.64 -0.17 1.43", "S 1.06 2.48 -1.57", "S -2.14 -3.01 1.63", "S -3.78 -0.24 1.65", "Mo 4.27 0.65 -0.07", "Mo 2.63 3.41 -0.05", "Mo 2.65 -2.04 -0.01", "Mo -0.55 -2.07 0.15", "Mo -2.18 0.69 0.17", "Mo -0.56 3.42 0.01", "S 4.23 2.51 -1.60", "S 1.09 -2.95 1.60", "S -2.12 2.56 1.62", "S 4.21 2.48 1.49"], "next_states_found": [{"higher_by_eV": {"HSE06": 0.19}, "net_spin_μB": 1, "structure": "One Co lies 0.22 Å along the normal and 0.43 Å sideways from a site of Mo, with 5 S at 2.17, 2.21 (×2), 2.26 and 2.30 Å and 4 Mo at 2.81, 2.88, 3.03 and 3.34 Å. From it, that site's other neighbours are 1 S at 3.44 Å. One H lies 1.85 Å along the normal and 0.89 Å sideways from a site of Mo, with 1 S at 1.35 Å. The sheet bends by 0.1 Å across the cell. The Co and the H are 2.49 Å apart."}, {"higher_by_eV": {"HSE06": 0.31}, "net_spin_μB": 3, "structure": "One Co lies 0.20 Å along the normal and 0.50 Å sideways from a site of Mo, with 5 S at 2.21 (×2), 2.23 (×2) and 2.37 Å and 4 Mo at 2.79 (×2) and 3.25 (×2) Å. From it, that site's other neighbours are 1 S at 3.16 Å. One H lies 1.17 Å beyond the sheet's outer plane of atoms, leaning from its nearest atom, with 1 S at 1.35 Å. The Co and the H are 4.50 Å apart."}]}, {"charge": 0, "method": "HSE06", "net_spin_μB": 0, "structure": "One Co lies 0.23 Å along the normal and 0.48 Å sideways from a site of Mo, with 5 S at 2.19 (×2), 2.25 (×2) and 2.27 Å and 4 Mo at 2.79 (×2) and 3.23 (×2) Å. From it, that site's other neighbours are 1 S at 3.17 Å. One H lies 1.15 Å beyond the sheet's outer plane of atoms, leaning from its nearest atom, with 1 S at 1.35 Å. The Co and the H are 4.52 Å apart.", "largest_moments_μB": ["Mo 0.48", "Mo -0.48", "Mo 0.23", "Mo -0.23", "Mo 0.08", "Mo -0.08", "S 0.07"], "Bader_charges_e": ["Co +0.59", "H +0.01"], "one_electron_levels_in_the_gap_eV": {"HSE06": ["0.41: up, filled, 56% on Mo, 35% on S, 8% on Co", "1.53: up, empty, 59% on Mo, 32% on S, 9% on Co", "2.09: up, empty, 55% on Mo, 30% on S, 15% on Co", "0.41: down, filled, 56% on Mo, 35% on S, 8% on Co", "1.53: down, empty, 59% on Mo, 32% on S, 9% on Co", "2.09: down, empty, 55% on Mo, 30% on S, 15% on Co"], "r²SCAN+rVV10 with spin–orbit coupling": ["0.37: filled", "0.56: filled", "1.07: empty", "1.13: empty", "1.35: empty", "1.60: empty"]}, "nearest_atoms": ["Co 1.46 0.84 -0.21", "H -1.46 -0.84 2.80", "S -0.63 -0.37 1.84", "S -0.34 -0.20 -1.13", "S 1.05 2.48 -1.61", "S 2.67 -0.33 -1.61", "S 1.05 2.35 1.40", "S 2.56 -0.26 1.40", "S -3.77 -0.32 1.65", "S -2.16 -3.11 1.65", "Mo 2.63 3.37 -0.07", "Mo 4.23 0.59 -0.07", "Mo -2.17 0.60 0.17", "Mo -0.57 -2.18 0.17", "Mo 2.63 -2.16 -0.01", "Mo -0.55 3.36 -0.01", "S 4.21 2.43 -1.60", "S 4.18 2.42 1.48", "S -2.10 2.48 1.61", "S 1.09 -3.06 1.61"], "next_states_found": [{"higher_by_eV": {"HSE06": 0.0}, "net_spin_μB": 2, "structure": "One Co lies 0.23 Å along the normal and 0.47 Å sideways from a site of Mo, with 5 S at 2.19 (×2), 2.24 (×2) and 2.27 Å and 4 Mo at 2.80 (×2) and 3.22 (×2) Å. From it, that site's other neighbours are 1 S at 3.16 Å. One H lies 1.15 Å beyond the sheet's outer plane of atoms, leaning from its nearest atom, with 1 S at 1.35 Å. The Co and the H are 4.51 Å apart."}, {"higher_by_eV": {"HSE06": 0.09}, "net_spin_μB": 0, "structure": "One Co lies 0.21 Å along the normal and 0.48 Å sideways from a site of Mo, with 5 S at 2.17, 2.19, 2.21 and 2.26 (×2) Å and 3 Mo at 2.77, 2.88 and 2.97 Å. From it, that site's other neighbours are 1 S at 3.13 Å. One H lies 1.14 Å beyond the sheet's outer plane of atoms, leaning from its nearest atom, with 1 S at 1.35 Å. The Co and the H are 4.47 Å apart."}]}, {"charge": -1, "method": "HSE06", "net_spin_μB": 1, "structure": "One Co lies 0.23 Å along the normal and 0.52 Å sideways from a site of Mo, with 5 S at 2.17, 2.19, 2.22, 2.24 and 2.26 Å and 3 Mo at 2.74, 2.80 and 3.13 Å. From it, that site's other neighbours are 1 S at 3.15 Å. One H lies 1.13 Å beyond the sheet's outer plane of atoms, leaning from its nearest atom, with 1 S at 1.35 Å. The Co and the H are 4.50 Å apart.", "largest_moments_μB": ["Mo 0.46", "Co 0.26", "Mo 0.14", "S 0.07"], "Bader_charges_e": ["Co +0.60", "H -0.02"], "one_electron_levels_in_the_gap_eV": {"HSE06": ["0.59: up, filled, 57% on Mo, 36% on S, 7% on Co", "0.84: up, filled, 59% on Mo, 33% on S, 7% on Co", "2.21: up, empty, 54% on Mo, 31% on S, 15% on Co", "0.77: down, filled, 60% on Mo, 33% on S, 7% on Co", "1.78: down, empty, 56% on Mo, 31% on S, 14% on Co"], "r²SCAN+rVV10 with spin–orbit coupling": ["0.06: filled", "0.13: filled", "0.65: filled", "0.81: filled", "0.84: filled", "1.32: empty", "1.63: empty"]}, "charge_correction_eV": 0.74, "nearest_atoms": ["Co 1.49 0.78 -0.22", "H -1.49 -0.78 2.77", "S -0.67 -0.30 1.81", "S -0.37 -0.13 -1.13", "S 0.98 2.28 1.37", "S 2.68 -0.34 -1.64", "S 0.98 2.43 -1.57", "S 2.58 -0.26 1.41", "S -3.81 -0.28 1.65", "S -2.20 -3.06 1.65", "Mo 4.22 0.59 -0.08", "Mo 2.56 3.37 -0.06", "Mo -0.61 -2.13 0.15", "Mo -2.23 0.68 0.16", "Mo 2.61 -2.13 -0.02", "Mo -0.67 3.36 0.00", "S 4.16 2.45 -1.60", "S 4.13 2.42 1.48", "S -2.19 2.52 1.62", "S 1.05 -3.01 1.59"], "next_states_found": [{"higher_by_eV": {"HSE06": 0.17}, "net_spin_μB": 1, "structure": "One Co lies 0.23 Å along the normal and 0.53 Å sideways from a site of Mo, with 5 S at 2.17, 2.19, 2.23 and 2.25 (×2) Å and 3 Mo at 2.74, 2.80 and 3.13 Å. From it, that site's other neighbours are 1 S at 3.44 Å. One H lies 1.73 Å along the normal and 0.81 Å sideways from a site of Mo, with 1 S at 1.35 Å. The sheet bends by 0.1 Å across the cell. The Co and the H are 2.40 Å apart."}, {"higher_by_eV": {"HSE06": 0.21}, "net_spin_μB": 3, "structure": "One Co lies 0.18 Å along the normal and 0.42 Å sideways from a site of Mo, with 5 S at 2.21 (×2), 2.25 (×2) and 2.42 Å and 4 Mo at 2.85, 2.87, 3.18 and 3.24 Å. From it, that site's other neighbours are 1 S at 3.06 Å. One H lies 1.12 Å beyond the sheet's outer plane of atoms, leaning from its nearest atom, with 1 S at 1.35 Å. The Co and the H are 4.41 Å apart."}]}, {"charge": -2, "method": "HSE06", "net_spin_μB": 0, "structure": "One Co lies 0.24 Å along the normal and 0.58 Å sideways from a site of Mo, with 5 S at 2.18 (×2), 2.22 (×2) and 2.26 Å and 4 Mo at 2.72 (×2) and 3.30 (×2) Å. From it, that site's other neighbours are 1 S at 3.18 Å. One H lies 1.12 Å beyond the sheet's outer plane of atoms, leaning from its nearest atom, with 1 S at 1.35 Å. The Co and the H are 4.52 Å apart.", "Bader_charges_e": ["Co +0.61", "H -0.04"], "one_electron_levels_in_the_gap_eV": {"HSE06": ["0.87: filled, 58% on Mo, 34% on S, 7% on Co", "1.08: filled, 59% on Mo, 32% on S, 8% on Co"], "r²SCAN+rVV10 with spin–orbit coupling": ["0.08 (×2): filled", "0.18 (×2): filled", "0.22 (×2): filled", "0.91 (×2): filled", "1.08 (×2): filled"]}, "charge_correction_eV": 3.01, "nearest_atoms": ["Co 1.47 0.85 -0.23", "H -1.47 -0.85 2.76", "S -0.65 -0.38 1.79", "S -0.34 -0.20 -1.10", "S 0.95 2.45 -1.61", "S 2.60 -0.41 -1.61", "S 0.95 2.29 1.37", "S 2.46 -0.32 1.37", "S -2.21 -3.13 1.64", "S -3.82 -0.35 1.64", "Mo 4.17 0.52 -0.08", "Mo 2.53 3.35 -0.08", "Mo -2.24 0.60 0.15", "Mo -0.60 -2.23 0.15", "Mo -0.69 3.34 -0.02", "Mo 2.55 -2.27 -0.02", "S 4.12 2.38 -1.60", "S 4.09 2.36 1.46", "S 1.02 -3.13 1.60", "S -2.20 2.45 1.60"], "next_states_found": [{"higher_by_eV": {"HSE06": 0.16}, "net_spin_μB": 0, "structure": "One Co lies 0.24 Å along the normal and 0.59 Å sideways from a site of Mo, with 5 S at 2.18 (×2), 2.23 (×2) and 2.25 Å and 4 Mo at 2.72 (×2) and 3.30 (×2) Å. From it, that site's other neighbours are 1 S at 3.45 Å. One H lies 1.68 Å along the normal and 0.76 Å sideways from a site of Mo, with 1 S at 1.35 Å. The sheet bends by 0.1 Å across the cell. The Co and the H are 2.39 Å apart."}, {"higher_by_eV": {"HSE06": 0.22}, "net_spin_μB": 2, "structure": "One Co lies 0.20 Å along the normal and 0.48 Å sideways from a site of Mo, with 5 S at 2.19 (×2), 2.25 (×2) and 2.41 Å and 3 Mo at 2.80, 2.87 and 3.12 Å. From it, that site's other neighbours are 1 S at 3.08 Å. One H lies 1.10 Å beyond the sheet's outer plane of atoms, leaning from its nearest atom, with 1 S at 1.35 Å. The Co and the H are 4.43 Å apart."}]}], "lowest_neutral_shapes_of_the_search": [{"method": "r²SCAN+rVV10, roughly, in the small cell", "above_the_lowest_eV": 0.0, "net_spin_μB": 2, "structure": "One Co lies 0.23 Å along the normal and 0.44 Å sideways from a site of Mo, with 5 S at 2.19 (×2), 2.25 (×2) and 2.27 Å and 4 Mo at 2.83 (×2) and 3.24 (×2) Å. From it, that site's other neighbours are 1 S at 3.14 Å. One H lies 1.15 Å beyond the sheet's outer plane of atoms, leaning from its nearest atom, with 1 S at 1.35 Å. The Co and the H are 4.49 Å apart."}, {"method": "r²SCAN+rVV10, roughly, in the small cell", "above_the_lowest_eV": 0.17, "net_spin_μB": 2, "structure": "One Co lies 0.23 Å along the normal and 0.47 Å sideways from a site of Mo, with 5 S at 2.19 (×2), 2.25 (×2) and 2.28 Å and 4 Mo at 2.82 (×2), 3.23 and 3.25 Å. From it, that site's other neighbours are 1 S at 3.45 Å. One H lies 1.78 Å along the normal and 0.85 Å sideways from a site of Mo, with 1 S at 1.35 Å. The Co and the H are 2.44 Å apart."}, {"method": "r²SCAN+rVV10, roughly, in the small cell", "above_the_lowest_eV": 0.74, "net_spin_μB": 0, "structure": "One Co lies 0.29 Å along the normal and 0.58 Å sideways from a site of Mo, with 5 S at 2.20 (×2), 2.22 and 2.24 (×2) Å and 4 Mo at 2.74 (×2) and 3.28 (×2) Å. From it, that site's other neighbours are 1 S at 3.32 Å. One H lies 0.87 Å beyond the sheet's outer plane of atoms, in line with a site of S along the normal, with 1 S at 1.36 Å. The Co and the H are 3.02 Å apart."}, {"method": "r²SCAN+rVV10, roughly, in the small cell", "above_the_lowest_eV": 0.76, "net_spin_μB": 4, "structure": "One Co lies 0.08 Å along the normal and 0.32 Å sideways from a site of Mo, with 5 S at 2.25 (×2), 2.26 (×2) and 2.40 Å and 4 Mo at 2.95 (×2) and 3.21 (×2) Å. From it, that site's other neighbours are 1 S at 2.85 Å. One H lies 1.18 Å beyond the sheet's outer plane of atoms, leaning from its nearest atom, with 1 S at 1.36 Å. The Co and the H are 4.16 Å apart."}], "run_times": ["r²SCAN+rVV10 single point in our DFT code (48 atoms): 16 s on 4 vCPUs (AMD EPYC).", "r²SCAN+rVV10 rough relaxations of the search, up to eight in turn, in our DFT code, 26 runs (49 atoms): 101 to 2,972 s each on 4 vCPUs (AMD EPYC, Intel Xeon).", "relaxations with a learned potential, and not DFT (49 atoms): 13 s on one shared H100.", "relaxations with the learned potential PET-MAD, and not DFT (49 atoms): 130 s on 16 vCPUs (Intel Xeon).", "r²SCAN+rVV10 single point in our DFT code, 7 runs (108 to 109 atoms): 28 to 200 s each on 16 vCPUs (AMD EPYC, AMD EPYC 9755, Intel Xeon).", "r²SCAN+rVV10 relaxation in our DFT code, 23 runs (109 atoms): 59 to 887 s each on 16 vCPUs (AMD EPYC, AMD EPYC 9755, Intel Xeon).", "HSE06 single point in our DFT code (108 atoms): 13 s on one H200.", "HSE06 relaxation in our DFT code, 28 runs (109 atoms): 15 to 49 s each on one H100.", "HSE06 search for a lower electronic state in our DFT code, 6 runs (109 atoms): 66 to 143 s each on one H100.", "r²SCAN+rVV10 search for a lower electronic state in our DFT code, 5 runs (109 atoms): 329 to 752 s each on 16 vCPUs (AMD EPYC, AMD EPYC 9755, Intel Xeon).", "screened hybrid single point in our DFT code (108 atoms): 24 s on one H200.", "screened hybrid single point with a search for a lower electronic state in our DFT code, 5 runs (109 atoms): 43 to 137 s each on one H100.", "rev-vdW-DF2 single point in our DFT code (108 atoms): 30 s on 16 vCPUs (AMD EPYC).", "rev-vdW-DF2 relaxation with a search for a lower electronic state in our DFT code, 5 runs (109 atoms): 70 to 408 s each on 16 vCPUs (AMD EPYC, AMD EPYC 9755, Intel Xeon).", "r²SCAN+rVV10 spin–orbit single point in our DFT code (108 atoms): 11 s on one H200.", "r²SCAN+rVV10 spin–orbit single point with a search for a lower electronic state in our DFT code, 5 runs (109 atoms): 19 to 44 s each on one H100."]}